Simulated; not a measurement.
{"material": "amorphous In₇₅Si₁₉Sn₆ oxide", "nominal_atomic_percent": {"In": 28.57, "O": 61.9, "Si": 7.24, "Sn": 2.29}, "how_its_cells_were_made": "The learned potential PET-MAD-S 1.6 cooled 6 melts of about 98 atoms (starting temperature 3100 to 4100 K) at 68 to 90 K/ps, with its pressure corrected to DFT's, to 45% of their starting temperature, and then to 300 K in a few ps. VASP, in r²SCAN+rVV10 without spin, then relaxed each glass's atoms and volume at 0 K. Springs kept the hot anions from pairing. So fast a quench leaves more disorder than a real glass has, and the composition may really crystallise or unmix.", "cell": "Number 4 of 6. One cell's values scatter about the glass's.", "atoms_in_the_cell": {"In": 28, "O": 60, "Si": 7, "Sn": 2}, "structure": {"method": "A learned potential's quench, last relaxed in r²SCAN+rVV10 by our DFT code.", "cubic_cell_side_angstrom": 10.752, "positions_angstrom": {"In": [[6.15, 5.44, 5.91], [5.25, 7.35, 8.84], [6.73, 2.04, 7.9], [2.72, 9.62, 0.25], [2.68, 6.38, 10.21], [9.2, 5.71, 3.21], [5.34, 6.41, 2.49], [4.93, 4.18, 10.46], [2.06, 6.37, 2.44], [5.92, 9.87, 6.79], [3.49, 0.9, 5.4], [8.71, 10.03, 2.37], [3.47, 3.89, 7.68], [0.09, 8.36, 4.63], [8.95, 3.51, 6.08], [1.12, 0.78, 2.49], [7.57, 9.35, 10.27], [3.84, 1.85, 1.94], [6.97, 1.5, 0.5], [10.58, 7.56, 10.64], [1.08, 9.79, 7.57], [5.11, 9.94, 2.9], [9.6, 0.46, 5.27], [1.06, 3.38, 4.71], [9.05, 4.04, 9.99], [0.32, 5.93, 7.17], [6.68, 1.77, 4.71], [0.62, 2.65, 8.03]], "O": [[7.53, 6.24, 4.58], [6.86, 3.64, 6.42], [4.21, 5.52, 8.86], [6.9, 4.91, 10.33], [4.03, 5.62, 1.12], [0.96, 6.56, 9.06], [5.83, 0.13, 8.75], [1.56, 4.25, 6.91], [1.5, 7.38, 5.94], [4.7, 9.65, 4.94], [3.99, 8.05, 10.31], [0.69, 0.02, 0.51], [4.54, 8.35, 7.18], [8.87, 8.23, 3.71], [1.66, 7.83, 0.86], [6.66, 7.48, 10.44], [4.94, 2.77, 8.77], [2.73, 3.67, 9.93], [5.4, 1.1, 6.33], [1.94, 2.57, 1.45], [9.25, 4.1, 1.79], [6.61, 10.29, 1.27], [6.84, 6.53, 7.57], [10.63, 9.18, 9.32], [8.55, 1.5, 1.86], [3.1, 10.4, 2.25], [9.37, 7.08, 6.89], [4.07, 6.01, 5.83], [7.59, 8.92, 8.2], [7.74, 2.49, 9.63], [9.74, 4.17, 7.95], [1.31, 5.13, 0.85], [2.71, 1.77, 7.51], [6.24, 8.18, 3.3], [2.44, 4.78, 3.89], [5.51, 2.82, 1.16], [3.95, 3.43, 5.66], [8.13, 1.45, 6.44], [2.3, 9.91, 5.83], [9.01, 8.59, 0.89], [7.28, 8.45, 5.84], [5.2, 4.84, 3.87], [10.71, 2.13, 6.03], [5.06, 1.23, 3.53], [10.25, 9.56, 6.25], [8.86, 0.21, 10.31], [0.19, 6.86, 3.16], [0.15, 0.76, 8.64], [9.07, 6.11, 10.49], [10.52, 2.29, 3.3], [7.81, 0.03, 4.14], [8.12, 3.12, 3.97], [0.2, 3.14, 10.19], [3.54, 7.47, 3.49], [2.32, 1.79, 3.98], [3.89, 0.75, 0.09], [7.39, 6.16, 1.89], [10.19, 4.82, 4.98], [2.68, 10.06, 8.88], [10.6, 10.23, 3.49]], "Si": [[1.52, 3.62, 0.27], [10.42, 10.69, 9.97], [7.45, 7.86, 4.32], [7.52, 6.22, 0.27], [9.1, 2.76, 2.69], [7.96, 7.68, 7.22], [3.82, 4.75, 4.73]], "Sn": [[3.92, 0.91, 8.91], [3.38, 8.13, 5.5]]}}, "density": {"method": "The volume that VASP's r²SCAN+rVV10 gave after the learned potential's quench.", "known_error": "It was 4% from the measured density (root mean square) in 45 oxide glasses and dense films.", "g_per_cm3": 6.16}, "thermal_conductivity": {"method": "Calculated by the harmonic theory of Allen and Feldman, in r²SCAN+rVV10 without spin, by our plane-wave PAW DFT code. That relaxed the cell's atoms again at its volume, to 0.003 eV/Å, and found its force constants by perturbation theory, at 500 eV and Γ. They were interpolated to 4×4×4 wavevectors, with the long-ranged forces of the Born charges. A mode's diffusivity sums its couplings to the others by the heat flux, and we gave that sum's delta function a Gaussian's standard deviation of 1.1 meV, which is four spacings of the lower half of the modes. The modes have Bose–Einstein statistics, and the structure is frozen at every temperature. Anharmonicity, the long free paths of sound waves, any electrons' heat and a film's interfaces are left out.", "known_error": "It usually reads low, and it failed its check on films. For about 55 bulk oxide glasses at room temperature, it gave a median 0.8 of the measured value, and 0.65 to 1.1 for eight in ten. About a quarter of those were measured as diffusivities, which we multiplied by our own heat capacities. For 19 oxide and nitride films the median was 0.8 too, but that range was 0.5 to 1.6, and it predicted the changes between one laboratory's films no better than assuming none. In–Zn and In–Ga–Zn oxides read 0.45 to 0.75, and no oxide of Hf or Zr could be checked. Other temperatures are nearly unchecked, and the cold values can be much lower still, as Si₃N₄'s was at 100 K.", "at_300_k_w_per_m_k": 0.714, "along_x_y_and_z_at_300_k_w_per_m_k": [0.723, 0.716, 0.704], "by_temperature_w_per_m_k": {"100 K": 0.415, "150 K": 0.54, "200 K": 0.622, "250 K": 0.677, "300 K": 0.714, "400 K": 0.76, "500 K": 0.786, "600 K": 0.801}}, "dielectric_response": {"method": "Perturbation theory in r²SCAN+rVV10 by our DFT code, on a shifted 2×2×2 mesh, with the ions' part from the harmonic modes at Γ. One soft mode can dominate that part in a cell.", "known_error": "These weren't themselves checked against measurements. In 356 oxide cells both constants were a median 2% above those of a method in VASP, whose static constant erred by about 25% against measured oxides. That one was 1.6 to 1.8 times too high for five of nine films with much La or Zr, and only 0.4 to 0.6 of the four highest measured constants, those of Nb₂O₅, SrTa₂O₆, LaLuO₃ and a bismuth borate.", "electronic_dielectric_constant": 4.04, "static_dielectric_constant": 14.0, "mean_born_charges_e": {"In": 3.3, "O": -2.05, "Si": 3.25, "Sn": 3.82}}, "run_times": ["r²SCAN+rVV10 relaxation, perturbation theory with a field and Allen–Feldman sums in our DFT code (97 atoms): 527 s on 16 vCPUs (AMD EPYC)."]}